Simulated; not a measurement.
{"title": "Si₂H₆(g) → SiH₃* + SiH₃*, at the two atoms of one dimer (bare Si and bare As) on otherwise H-covered Si(001)-2×1", "sort": "dissociative adsorption", "process": "epitaxy on Si from the vapour, or its doping, pretreatment or contamination", "equation": "Si₂H₆(g) → SiH₃* + SiH₃*", "surface": "H-covered Si(001)-2×1: rows of dimers, eight to a cell. Each dangling bond bears H, except at the reacting site. The site is the two atoms of one dimer (Si and As), which are bare. What it costs to uncover a site isn't counted. In the equation, * marks a group on the surface.", "molecules": ["disilane"], "series": [{"series": "dissociative adsorption, as the site's atoms change (reaction: Si₂H₆(g) → SiH₃* + SiH₃*; crystal: Si; face: (001)-2×1; cover of the other sites: H; site: the two atoms of one dimer)", "what_changes": "the site's atoms", "here": "at the two atoms of one dimer (bare Si and bare As)"}, {"series": "dissociative adsorption, as the reaction changes (crystal: Si; face: (001)-2×1; cover of the other sites: H; at the two atoms of one dimer (bare Si and bare As))", "what_changes": "the reaction", "here": "Si₂H₆(g) → SiH₃* + SiH₃*"}], "method": {"slab": "The slab has 7 atomic layers, and was built at the bulk's r²SCAN+rVV10 lattice constants. Its lowest two layers are held, as is the underside's ending of H. The top's reconstruction and cover were chosen, and weren't tested against others. For this record DFT relaxed all but the 64 held atoms of the slab's 158 (Si₁₁₁AsH₄₆), in a periodic cell of 15.37 by 15.37 Å at 90° (2.36 nm²) that is 27.5 Å high.", "dft": "Plane-wave PAW DFT in our DFT code, with a cutoff of 510 eV (around which the plane waves fade out), the single k-point (0.25, 0.25), Gaussian smearing of 0.02 eV and a dipole correction. Each gas is one molecule in a box, at the same cutoff. Structures were converged on r²SCAN+rVV10's own forces, to 0.03 eV/Å unless a doubt says otherwise, by our optimiser, in which a learned potential only chooses the next point. Each energy is then a single point with a search for lower electronic states, magnetic ones included. The values in HSE06-D3(BJ), rev-vdW-DF2 and RPBE are such single points on r²SCAN+rVV10's structures, and not those methods' own minima or saddles. RPBE has no dispersion term, so can put a state that dispersion binds, as it does a large adsorbed molecule, far too high.", "search": "Paths were searched with the potential PET-MAD (PET-MAD-S 1.6, learned from r²SCAN without spin), with D3(BJ) added. From 2 choices of reacting atoms it relaxed 101 poses with the bonds half made, tried to climb from 14 of them to saddles, and drove the bonds from 10 other starts, and found 3 paths, repeats included. The choices were of these sorts: SiH₃ goes to the Si atom and SiH₃ to the As atom; SiH₃ goes to the As atom and SiH₃ to the Si atom. 2 of the lowest paths were then tried in DFT. The record gives one that runs downhill from the gas if there is one, and otherwise the lowest, preferring those without side reactions. Each saddle has a negative curvature in DFT, and was followed down on both sides. A lower path, or another reaction altogether, may exist. Any barrier between the gas and the path's start wasn't searched for in DFT. For the adsorbed gas, DFT also began from a like step's form, with this step's elements put in and relaxed on a learned potential.", "clusters": "A value “on a cluster” is the slab's in HSE06-D3(BJ), plus the named method's less HSE06-D3(BJ)'s on H18AsSi10, which is cut from each structure around the reacting atoms, with H on its 12 cut bonds. A gas is its own cluster. Those runs are our DFT code's, all-electron and scalar-relativistic, with the functionals in x2c-TZVPPall with added diffuse functions, and with no counterpoise correction. CCSD(T) is on restricted Hartree–Fock orbitals, with a frozen core and frozen natural orbitals, in x2c-TZVPPall, and MP2 adds the step to x2c-QZVPPall with diffuse functions, without extrapolating. Whatever the cluster leaves out, such as most of a molecule's binding by dispersion, stays the hybrid's. As a test of the cut, the change from r²SCAN+rVV10 to HSE06-D3(BJ) in the barrier differs by 0.06 eV between cluster and slab, or 12% of that value.", "zero_point_terms": "They are harmonic, from the vibrations of 14 atoms at and around the reacting bonds, with all the others held. Each is for r²SCAN+rVV10's own states, and needn't suit a method whose value is between others.", "warnings": "The optimiser's points go through the program's interface for dynamics, which can warn of a trajectory's energy whenever the search jumps to an unrelated structure. A real change of electronic state at a given structure shows against its single point, and is then listed as a doubt."}, "known_errors": ["This sort of step missed our check against measurements. Against 3 measured activation energies of hydrides' and HCl's sticking on Si(001) and Ge(001), with zero-point terms added and the lowest of our mechanisms for each, r²SCAN+rVV10 was off by 0.33 eV on average (98% of their mean size), and too low in each. On the same structures the error was 0.26 eV (77%) in HSE06-D3(BJ), 0.21 eV (62%) in rev-vdW-DF2, 0.19 eV (57%) in RPBE. An apparent activation energy of sticking is only a rough measure of the saddle's energy from the gas.", "In 94 random steps of this kind, a second search with two to four times the tries found a path more than 0.1 eV lower, or one with no barrier, in 6, where barriers averaged 1.0 eV. Six slower ones hadn't ended, and neither search can find a mechanism that wasn't among its routes.", "On our structures, mostly of non-metals, VASP's single points repeated 133 of r²SCAN+rVV10's barriers to 0.008 eV on average (1% of their mean size), and 159 reaction energies to 0.012 eV (1%). A finer k-mesh moved such values by under 0.01 eV on average (under 1%), and by 0.17 eV at most.", "Energies are electronic ones, extrapolated to no smearing, with no zero-point, thermal or entropy terms and no spin–orbit coupling. They hold for this slab and coverage, and the slab's size wasn't varied for this case."], "reacting_bonds": {"site_and_mechanism": "SiH₃ goes to the As atom and SiH₃ to the Si atom", "bonds_to_form": ["Si159–As12", "Si160–Si11"], "bonds_to_break": ["Si159–Si160"]}, "outcome": "One saddle was found on the path.", "values": [{"quantity": "barrier", "definition": "The energy of the saddle less that of the adsorbed complex. The path itself starts 0.08 eV above the latter, and no barrier between those two was calculated. In RPBE, another of the path's saddles or minima gives a larger value, which is the one given.", "eV": {"r²SCAN+rVV10": 0.51, "CCSD(T) on a cluster": 0.75, "HSE06-D3(BJ)": 0.6, "rev-vdW-DF2": 0.53, "RPBE": 0.56, "ωB97M-V on a cluster": 0.7}, "agreement": "The slab's 3 methods with dispersion span 0.09 eV, or 18% of r²SCAN+rVV10's value.", "zero_point_term_to_add_eV": {"r²SCAN+rVV10": -0.06}}, {"quantity": "saddle's energy from the gas", "definition": "The energy of the saddle less that of the reactants apart. It's negative where the saddle lies below the gas's level.", "eV": {"r²SCAN+rVV10": 0.11, "CCSD(T) on a cluster": 0.23, "HSE06-D3(BJ)": -0.02, "rev-vdW-DF2": 0.1, "RPBE": 0.79, "ωB97M-V on a cluster": 0.14}, "agreement": "The slab's 3 methods with dispersion lie on both sides of zero, and span 0.13 eV, or 118% of r²SCAN+rVV10's value. RPBE, without dispersion, has the same sign as r²SCAN+rVV10.", "zero_point_term_to_add_eV": {"r²SCAN+rVV10": -0.03}}, {"quantity": "reverse barrier", "definition": "The energy of the saddle less that of the path's end.", "eV": {"r²SCAN+rVV10": 0.69, "CCSD(T) on a cluster": null, "HSE06-D3(BJ)": 0.8, "rev-vdW-DF2": 0.69, "RPBE": 0.62, "ωB97M-V on a cluster": null}, "agreement": "The slab's 3 methods with dispersion span 0.11 eV, or 16% of r²SCAN+rVV10's value.", "zero_point_term_to_add_eV": {"r²SCAN+rVV10": -0.07}}, {"quantity": "largest rise", "definition": "Each method's own largest rise from one state to a later one, between the reactants and the products, among the states that it calculated. In r²SCAN+rVV10 it's from the adsorbed complex to the saddle.", "eV": {"r²SCAN+rVV10": 0.51, "CCSD(T) on a cluster": 0.75, "HSE06-D3(BJ)": 0.6, "rev-vdW-DF2": 0.53, "RPBE": 0.79, "ωB97M-V on a cluster": 0.7}, "agreement": "The slab's 3 methods with dispersion span 0.09 eV, or 18% of r²SCAN+rVV10's value.", "zero_point_term_to_add_eV": {"r²SCAN+rVV10": -0.06}}, {"quantity": "adsorption energy", "definition": "The energy of the adsorbed complex less that of the reactants apart. It's negative where the gas binds, before it reacts. Only places near the reacting sites were searched.", "eV": {"r²SCAN+rVV10": -0.4, "CCSD(T) on a cluster": -0.53, "HSE06-D3(BJ)": -0.63, "rev-vdW-DF2": -0.42, "RPBE": 0.36, "ωB97M-V on a cluster": -0.56}, "agreement": "The slab's 3 methods with dispersion agree on the sign, and span 0.23 eV, or 58% of r²SCAN+rVV10's value. RPBE, without dispersion, has the opposite sign to r²SCAN+rVV10.", "zero_point_term_to_add_eV": {"r²SCAN+rVV10": 0.03}}, {"quantity": "reaction energy", "definition": "The energy of the path's end less that of the reactants apart. It's negative where the step releases energy. The product is the minimum in which this path ends, and may not be the lowest.", "eV": {"r²SCAN+rVV10": -0.58, "CCSD(T) on a cluster": null, "HSE06-D3(BJ)": -0.82, "rev-vdW-DF2": -0.59, "RPBE": 0.17, "ωB97M-V on a cluster": null}, "agreement": "The slab's 3 methods with dispersion agree on the sign, and span 0.24 eV, or 41% of r²SCAN+rVV10's value. RPBE, without dispersion, has the opposite sign to r²SCAN+rVV10.", "zero_point_term_to_add_eV": {"r²SCAN+rVV10": 0.04}}], "rate_constants": {"about": "log₁₀ of rates in s⁻¹ over one saddle at one site, by harmonic transition-state theory. Each takes its method's energies, and r²SCAN+rVV10's quantum vibrations of the atoms that the zero-point terms cover, with those under 50 cm⁻¹ raised to that. The spread is that of the methods with dispersion. It isn't the whole error, since tunnelling, other paths, anharmonic motion and the other atoms' entropy are left out. None is given where a barrier is too low for the theory, or from a molecule that the method binds by under 3kT. They haven't been checked against measurements, and aren't rates of growth or etching.", "tables": [{"of": "From the gas over the saddle. It's for a free site and an ideal gas at 1 Torr, and holds while adsorbed molecules mostly desorb again. None is given where they would mostly fill the site.", "rates": [{"celsius": 400, "log10_per_second": {"r²SCAN+rVV10": 1.3, "CCSD(T) on a cluster": 0.4, "HSE06-D3(BJ)": 2.3, "rev-vdW-DF2": 1.3, "RPBE": -3.8, "ωB97M-V on a cluster": 1.0}, "spread_in_decades": 1.9}, {"celsius": 600, "log10_per_second": {"r²SCAN+rVV10": 1.6, "CCSD(T) on a cluster": 0.9, "HSE06-D3(BJ)": 2.4, "rev-vdW-DF2": 1.7, "RPBE": -2.3, "ωB97M-V on a cluster": 1.4}, "spread_in_decades": 1.5}, {"celsius": 800, "log10_per_second": {"r²SCAN+rVV10": 1.9, "CCSD(T) on a cluster": 1.3, "HSE06-D3(BJ)": 2.5, "rev-vdW-DF2": 1.9, "RPBE": -1.3, "ωB97M-V on a cluster": 1.7}, "spread_in_decades": 1.2}, {"celsius": 1000, "log10_per_second": {"r²SCAN+rVV10": 2.1, "CCSD(T) on a cluster": 1.6, "HSE06-D3(BJ)": 2.6, "rev-vdW-DF2": 2.1, "RPBE": -0.6, "ωB97M-V on a cluster": 2.0}, "spread_in_decades": 1.0}]}, {"of": "From the adsorbed complex over the saddle. The molecule can desorb instead, so this doesn't rank gases by how readily they react. In RPBE another saddle or minimum gives a larger rise, so there the step is probably slower.", "rates": [{"celsius": 400, "log10_per_second": {"r²SCAN+rVV10": 9.0, "CCSD(T) on a cluster": 7.2, "HSE06-D3(BJ)": 8.3, "rev-vdW-DF2": 8.9, "RPBE": null, "ωB97M-V on a cluster": 7.6}, "spread_in_decades": 1.8}, {"celsius": 600, "log10_per_second": {"r²SCAN+rVV10": 9.8, "CCSD(T) on a cluster": 8.4, "HSE06-D3(BJ)": 9.3, "rev-vdW-DF2": 9.7, "RPBE": null, "ωB97M-V on a cluster": 8.7}, "spread_in_decades": 1.4}, {"celsius": 800, "log10_per_second": {"r²SCAN+rVV10": 10.3, "CCSD(T) on a cluster": 9.2, "HSE06-D3(BJ)": 9.9, "rev-vdW-DF2": 10.3, "RPBE": null, "ωB97M-V on a cluster": 9.4}, "spread_in_decades": 1.1}, {"celsius": 1000, "log10_per_second": {"r²SCAN+rVV10": 10.7, "CCSD(T) on a cluster": 9.7, "HSE06-D3(BJ)": 10.3, "rev-vdW-DF2": 10.6, "RPBE": null, "ωB97M-V on a cluster": 9.9}, "spread_in_decades": 1.0}]}, {"of": "Backwards from the path's end over the saddle.", "rates": [{"celsius": 400, "log10_per_second": {"r²SCAN+rVV10": 7.7, "HSE06-D3(BJ)": 6.9, "rev-vdW-DF2": 7.7, "RPBE": 8.3}, "spread_in_decades": 0.8}, {"celsius": 600, "log10_per_second": {"r²SCAN+rVV10": 8.9, "HSE06-D3(BJ)": 8.2, "rev-vdW-DF2": 8.8, "RPBE": 9.3}, "spread_in_decades": 0.7}, {"celsius": 800, "log10_per_second": {"r²SCAN+rVV10": 9.6, "HSE06-D3(BJ)": 9.1, "rev-vdW-DF2": 9.6, "RPBE": 9.9}, "spread_in_decades": 0.5}, {"celsius": 1000, "log10_per_second": {"r²SCAN+rVV10": 10.1, "HSE06-D3(BJ)": 9.6, "rev-vdW-DF2": 10.0, "RPBE": 10.3}, "spread_in_decades": 0.5}]}]}, "notes": ["Where two minima follow each other on the path, the saddle between them wasn't located. They can differ in conformation or in bonding.", "CCSD(T) on a cluster gave no energy for the path's end. A closed shell or a doublet on the cluster can't stand for the slab's spin.", "HSE06-D3(BJ)'s values, and those on a cluster that build on them, are less sure, since the program warned of the path's end (gap may close).", "ωB97M-V on a cluster gave no energy for the path's end. A closed shell or a doublet on the cluster can't stand for the slab's spin."], "states": {"about": "All of these are r²SCAN+rVV10's, unless a key names another method. An atom's number is its place in the cell, and a bonded neighbour is any atom within about 1.3 times the sum of the covalent radii, which at a saddle can be a mere contact. Energies count from the surface before the step, with any arriving gas far away. An imaginary wavenumber is from DFT's curvature along a direction that the optimiser's model gave, so its size is a lower limit. Stiff vibrations are the harmonic ones above 1300 cm⁻¹, of the atoms around the reacting bonds alone. Bader's charges are left out where their basins were doubtful, and on a slab with covalent bonds between like atoms, where their signs can mislead. Löwdin's are on another scale, and are too positive by the electrons that their orbitals miss, as their mean shows. Atoms' moments are Hirshfeld's. A slab's gap and edges are those of the whole thin slab at its k-points, surface states and underside included, so they aren't the material's own. Those points omit Γ, so they can overstate even the slab's gap, and serve only to compare states. Where a molecule has no bound empty level, its LUMO is a state of its box. The dipole is the whole cell's, and is positive where its positive end is on top.", "in_order": [{"state": "the surface before the step", "is": "a minimum", "bonded_neighbours_Å": {"Si11": "Si23 2.35, Si27 2.35, As12 2.45", "As12": "Si24 2.42, Si28 2.42, Si11 2.45"}, "loewdin_charges_e": {"Si11": 0.1, "As12": -0.12, "mean of all atoms": 0.04}, "moments_muB": {"cell": 1.0, "Si11": 0.59}, "gap_eV": {"r²SCAN+rVV10": 1.23, "HSE06-D3(BJ)": 1.54}, "band_edges_from_the_vacuum_eV": {"r²SCAN+rVV10": {"highest_filled": -5.07, "lowest_empty": -3.83}, "HSE06-D3(BJ)": {"highest_filled": -5.24, "lowest_empty": -3.69}}, "dipole_e_Å": 0.14}, {"state": "the arriving gas", "is": "a molecule of Si₂H₆", "lengths_Å": {"Si159–Si160": 2.34}, "stiff_vibrations_per_cm": [2209, 2214, 2215, 2216, 2224, 2225], "bonded_neighbours_Å": {"Si159": "H164 1.48, H165 1.48, H166 1.48, Si160 2.34", "Si160": "H163 1.48, H162 1.48, H161 1.48, Si159 2.34"}, "loewdin_charges_e": {"Si159": 0.4, "Si160": 0.4, "mean of all atoms": 0.05}, "homo_lumo_gap_eV": {"r²SCAN+rVV10": 7.19, "HSE06-D3(BJ)": 7.45}}, {"state": "the adsorbed complex", "is": "a minimum off the path, the lowest that was found with the gas whole, which may lie at another site", "energy_eV": -0.4, "lengths_Å": {"Si159–Si160": 2.35, "Si160–Si11": 3.67, "Si159–Si11": 3.7}, "stiff_vibrations_per_cm": [2184, 2192, 2193, 2200, 2209, 2217], "bonded_neighbours_Å": {"Si11": "Si27 2.35, Si23 2.35, As12 2.44", "Si159": "H166 1.49, H164 1.49, H165 1.49, Si160 2.35", "Si160": "H161 1.49, H162 1.49, H163 1.49, Si159 2.35"}, "loewdin_charges_e": {"Si11": 0.1, "Si159": 0.37, "Si160": 0.37, "mean of all atoms": 0.04}, "moments_muB": {"cell": 1.0, "Si11": 0.52}, "gap_eV": {"r²SCAN+rVV10": 1.18, "HSE06-D3(BJ)": 1.49}, "dipole_e_Å": 0.14}, {"state": "the path's start", "is": "a minimum", "energy_eV": -0.33, "lengths_Å": {"Si159–As12": 4.38, "Si160–Si11": 4.22, "Si159–Si160": 2.34}, "stiff_vibrations_per_cm": [2188, 2194, 2206, 2209, 2213, 2219], "bonded_neighbours_Å": {"Si11": "Si23 2.35, Si27 2.35, As12 2.45", "As12": "Si28 2.41, Si24 2.42, Si11 2.45", "Si159": "H166 1.48, H165 1.49, H164 1.49, Si160 2.34", "Si160": "H161 1.49, H162 1.49, H163 1.49, Si159 2.34"}, "loewdin_charges_e": {"Si11": 0.1, "As12": -0.12, "Si159": 0.38, "Si160": 0.37, "mean of all atoms": 0.04}, "moments_muB": {"cell": 1.0, "Si11": 0.54}, "gap_eV": {"r²SCAN+rVV10": 1.21, "HSE06-D3(BJ)": 1.52}, "dipole_e_Å": 0.15}, {"state": "intermediate 1", "is": "a minimum", "energy_eV": -0.35, "lengths_Å": {"Si159–As12": 4.05, "Si160–Si11": 3.4, "Si159–Si160": 2.35}}, {"state": "the saddle", "is": "a saddle", "energy_eV": 0.11, "lengths_Å": {"Si159–As12": 3.6, "Si160–Si11": 2.38, "Si159–Si160": 2.64}, "angles_deg": {"Si160–Si159–As12": 83, "Si159–Si160–Si11": 87}, "imaginary_wavenumber_per_cm": 68, "stiff_vibrations_per_cm": [1909, 2135, 2159, 2192, 2219, 2237], "bonded_neighbours_Å": {"Si11": "Si23 2.36, Si27 2.37, Si160 2.38, As12 2.46", "As12": "Si28 2.41, Si24 2.42, Si11 2.46", "Si159": "H165 1.48, H166 1.48, H164 1.49, Si160 2.64", "Si160": "H161 1.49, H162 1.49, H163 1.53, Si11 2.38, Si159 2.64"}, "loewdin_charges_e": {"Si11": 0.11, "As12": -0.14, "Si159": 0.44, "Si160": 0.3, "mean of all atoms": 0.04}, "moments_muB": {"cell": 1.0, "Si159": 0.42, "Si160": 0.13, "Si11": 0.11}, "gap_eV": {"r²SCAN+rVV10": 1.19, "HSE06-D3(BJ)": 1.57}, "dipole_e_Å": 0.17}, {"state": "the path's end", "is": "a minimum", "energy_eV": -0.58, "lengths_Å": {"Si159–As12": 2.36, "Si160–Si11": 2.34, "Si159–Si160": 4.0}, "stiff_vibrations_per_cm": [2196, 2205, 2215, 2222, 2240, 2246], "bonded_neighbours_Å": {"Si11": "Si160 2.34, Si27 2.35, Si23 2.35, As12 2.46", "As12": "Si159 2.36, Si28 2.43, Si24 2.44, Si11 2.46", "Si159": "H165 1.48, H164 1.48, H166 1.48, As12 2.36", "Si160": "H162 1.49, H163 1.49, H161 1.49, Si11 2.34"}, "loewdin_charges_e": {"Si11": 0.08, "As12": -0.01, "Si159": 0.51, "Si160": 0.4, "mean of all atoms": 0.04}, "moments_muB": {"cell": 1.0}, "gap_eV": {"r²SCAN+rVV10": 0.14, "HSE06-D3(BJ)": 0.29}, "dipole_e_Å": 0.47}]}, "structures": {"about": "Positions in Å of the reacting groups and the atoms that hold them, with the vacuum along +z. The slab is periodic in its plane, so two bonded atoms may be printed a cell apart. The minima and saddles are r²SCAN+rVV10's.", "the path's start": "Si11 8.51 7.69 14.89; As12 10.93 7.69 15.19; Si23 7.81 5.75 13.77; Si24 11.40 5.81 13.75; Si27 7.81 9.62 13.76; Si28 11.40 9.57 13.75; Si159 8.23 6.54 18.44; Si160 6.10 5.79 17.79; H161 5.94 4.36 18.15; H162 5.06 6.57 18.51; H163 5.87 5.94 16.33; H164 8.44 6.14 19.85; H165 9.30 5.92 17.61; H166 8.33 8.01 18.34", "the saddle": "Si11 8.50 7.68 14.94; As12 10.95 7.69 15.19; Si23 7.82 5.76 13.74; Si24 11.39 5.80 13.74; Si27 7.82 9.61 13.75; Si28 11.39 9.57 13.75; Si159 9.19 8.50 18.24; Si160 7.09 7.69 16.86; H161 7.06 6.59 17.87; H162 6.51 8.96 17.36; H163 5.98 7.23 15.91; H164 8.55 8.87 19.52; H165 10.16 7.39 18.43; H166 9.85 9.69 17.63", "the path's end": "Si11 8.33 7.69 14.94; As12 10.79 7.69 14.86; Si23 7.81 5.74 13.74; Si24 11.42 5.65 13.70; Si27 7.80 9.64 13.75; Si28 11.41 9.73 13.69; Si159 11.63 7.80 17.06; Si160 7.64 7.59 17.17; H161 8.49 6.62 17.91; H162 7.74 8.92 17.83; H163 6.23 7.12 17.22; H164 10.85 8.81 17.81; H165 11.51 6.46 17.69; H166 13.05 8.21 16.96"}, "run_times": ["relaxations with the learned potential PET-MAD and D3(BJ) (158 atoms): 39 s on 8 vCPUs (AMD EPYC).", "search for the step's paths with the learned potential PET-MAD and D3(BJ) (166 atoms): 4,867 s on 16 vCPUs (Intel Xeon).", "r²SCAN+rVV10 relaxation in our DFT code, with the learned potential PET-MAD choosing the steps, 4 runs (158 to 166 atoms): 402 to 662 s each on 16 vCPUs (AMD EPYC, AMD EPYC 9755).", "r²SCAN+rVV10 single point in our DFT code, with a search for lower electronic states, 8 runs (158 to 166 atoms): 205 to 645 s each on 16 vCPUs (AMD EPYC, AMD EPYC 9755, Intel Xeon).", "r²SCAN+rVV10 relaxation of a molecule in our DFT code, with the learned potential PET-MAD choosing the steps (8 atoms): 16 s on 8 vCPUs (AMD EPYC).", "r²SCAN+rVV10 single point of a molecule in our DFT code, with a search for lower electronic states (8 atoms): 25 s on 8 vCPUs (AMD EPYC).", "r²SCAN+rVV10 search for saddles and their ends in our DFT code, with the learned potential PET-MAD choosing the steps (166 atoms): 15,711 s on 16 vCPUs (AMD EPYC).", "rev-vdW-DF2 single point of a molecule in our DFT code, with a search for lower electronic states (8 atoms): 11 s on 8 vCPUs (AMD EPYC).", "RPBE single point of a molecule in our DFT code, with a search for lower electronic states (8 atoms): 6 s on 8 vCPUs (AMD EPYC).", "HSE06-D3(BJ) single point of a molecule in our DFT code, with a search for lower electronic states (8 atoms): 13 s on 8 vCPUs (AMD EPYC).", "rev-vdW-DF2 single point in our DFT code, with a search for lower electronic states (158 atoms): 167 s on 16 vCPUs (AMD EPYC).", "RPBE single point in our DFT code, with a search for lower electronic states (158 atoms): 132 s on 16 vCPUs (AMD EPYC).", "HSE06-D3(BJ) single point in our DFT code, with a search for lower electronic states (158 atoms): 25 s on one H200.", "rev-vdW-DF2 single points on 4 structures in our DFT code, with a search for lower electronic states (166 atoms): 838 s on 16 vCPUs (Intel Xeon 6975P-C).", "RPBE single points on 4 structures in our DFT code, with a search for lower electronic states (166 atoms): 933 s on 16 vCPUs (AMD EPYC 9755).", "HSE06-D3(BJ) single points on 4 structures in our DFT code, with a search for lower electronic states (166 atoms): 176 s on one H100.", "r²SCAN+rVV10 force constants by finite differences in our DFT code, 5 runs (158 to 166 atoms): 1,217 to 5,277 s each on 16 vCPUs (AMD EPYC, AMD EPYC 9755, Intel Xeon 6975P-C).", "r²SCAN+rVV10 force constants by finite differences in our DFT code (8 atoms): 80 s on 8 vCPUs (AMD EPYC).", "search for paths from the adsorbed complex with the learned potential PET-MAD and D3(BJ) (166 atoms): 1,932 s on 8 vCPUs (AMD EPYC 9755).", "r²SCAN+rVV10 search for a saddle in our DFT code, with the learned potential PET-MAD choosing the steps (166 atoms): 1,556 s on 16 vCPUs (AMD EPYC 9755).", "single points of a molecule or a capped cluster in HSE06-D3(BJ), ωB97M-V, r²SCAN+rVV10, in a triple-zeta basis, in our DFT code, 5 runs (8 to 29 atoms): 5 to 166 s each on 8 vCPUs (AMD EPYC, AMD EPYC 9755, Intel Xeon).", "CCSD(T) of a molecule or a capped cluster in a triple-zeta basis, with MP2 in a quadruple-zeta one, in our DFT code, 4 runs (21 to 29 atoms): 424 to 2,807 s each on 32 vCPUs (AMD EPYC 9755, Intel Xeon).", "CCSD(T) of a molecule or a capped cluster in a triple-zeta basis, with MP2 in a quadruple-zeta one, in our DFT code (8 atoms): 6 s on 8 vCPUs (AMD EPYC)."]}